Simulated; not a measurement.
{"material": "TiAl(101) on Sr₂TiO₄(001) (K₂NiF₄ structure)", "family": "metal films on oxides and halides", "design": {"metal": "TiAl(101)", "substrate": "Sr2TiO4(001)"}, "interface": "TiAl(101) on Sr₂TiO₄(001) (K₂NiF₄ structure)", "metal_structure": "L1₀", "model": "A clean film on a clean face, at 0 K. It is strained to a common cell with at least six of its atoms to a layer, and never to a smaller one or a multiple of that, even where the two lattices match, so it usually meets the face at many different sites. The work of adhesion is the work to part them, or twice the metal's surface energy if that is less. The contact angle follows from it by the Young–Dupré equation.", "method": "r²SCAN+rVV10 with PAW at 450 eV, in the DFT code. The learned potential PET-MAD searched for the face's reconstruction and the film's placing, and DFT relaxed the lowest that it found, with the ceramic's lower half held and the film's outer layers rigid. There is no dipole correction. Each material's crystal and surface energy, and an insulator's band edges, were calculated once beforehand, and aren't among this design's timed runs.", "check_against_measurements": {"summary": "The work of adhesion was compared with published wetting, mostly read at second hand (Harding 1970, Ogino 1973, Li 1992, Gladkikh 2015, and others). Nearly all is of liquid drops, whose works were divided by 0.78, the median ratio of the liquids' measured tensions to the calculated surface energies. On 46 pairs, changes were 0.73 J/m² off, against 0.84 for predicting none, but changes of substrate alone were no better than predicting none, and Fe, Co and Ni on silica came out about 1 J/m² too low. So the least change is supported only for a change of metal. A single contact angle, fitted to all pairs, does better, at 0.60. Pairs that reacted in the laboratory were left out, though some are allowed here, such as Ti on MgO. The angle was not scored, and the height and the barrier are unchecked. Three pairs that were found later, on Y₂O₃ and BaTiO₃, were missed by 0.4 to 0.6 J/m², and leave those figures nearly as they are. Only 16 of the listed crystals were compared, so the rest are unchecked, as are films of Sb, Bi and compounds.", "properties": {"work of adhesion": {"bar": "missed, with an error in a change of 0.73 J/m² where at most 0.45 was allowed, and 73% of signs right where 80% were needed", "least_change_taken_as_resolved": "0.8 J/m²"}}, "failed": {"a work of adhesion's change between two substrates": "an error in a change of 0.68 J/m², against a bar of 0.45 and 0.60 for predicting no change"}}, "warnings": ["A barrier below about 1 eV may be no barrier at all, since r²SCAN's Fermi level stops near its own conduction edge, which lies up to 0.8 eV below HSE06's.", "There is no Hubbard U, and no spin unless the metal is a magnet, so electrons that pass to the oxide's cations are poorly described.", "The film is perfectly ordered, and none of its elements is let gather at a face. Its contact angle is only formal."], "caution": "Some of these results are doubtful; see the notes after them.", "work_of_adhesion_J_per_m2": 1.49, "work_to_part_J_per_m2": 1.49, "work_to_part_before_sides_relax_J_per_m2": 3.04, "work_to_part_by_PET_MAD_J_per_m2": 1.03, "given_back_as_sides_relax_J_per_m2": {"film": 0.92, "ceramic": 0.63}, "contact_angle_degrees": 106, "metal_surface_energy_J_per_m2": 2.05, "ceramic_surface_energy_mean_of_both_faces_J_per_m2": 0.91, "first_layer_above_highest_ceramic_atom_angstrom": 2.36, "first_layer_to_nearest_ceramic_atom": {"Al–O": {"least_angstrom": 1.88, "mean_angstrom": 3.29, "film_atoms": 6, "film_atoms_near_the_least": 1, "near_means_within_angstrom": 0.35}, "Al–Sr": {"least_angstrom": 3.25, "mean_angstrom": 3.42, "film_atoms": 6, "film_atoms_near_the_least": 5, "near_means_within_angstrom": 0.35}, "Al–Ti": {"least_angstrom": 3.99, "mean_angstrom": 5.18, "film_atoms": 6, "film_atoms_near_the_least": 1, "near_means_within_angstrom": 0.35}, "Ti–O": {"least_angstrom": 1.84, "mean_angstrom": 2.8, "film_atoms": 6, "film_atoms_near_the_least": 3, "near_means_within_angstrom": 0.35}, "Ti–Sr": {"least_angstrom": 3.16, "mean_angstrom": 3.41, "film_atoms": 6, "film_atoms_near_the_least": 4, "near_means_within_angstrom": 0.35}, "Ti–Ti": {"least_angstrom": 4.09, "mean_angstrom": 4.92, "film_atoms": 6, "film_atoms_near_the_least": 3, "near_means_within_angstrom": 0.35}}, "in_the_top_angstrom_of_a_cell_of_the_bare_face": "1 O and 1 Sr", "area_angstrom2": 75.1, "film_principal_strains": [-0.0331, -0.0651], "angle_as_laid_between_film_shortest_in_plane_bond_and_face_shortest_repeat_degrees": 14.0, "k_mesh": [5, 2, 1], "electron_barrier_with_HSE06_edges_eV": -0.32, "ceramic_HSE06_gap_on_its_mesh_eV": 3.54, "barrier_range_over_the_middle_atoms_eV": 1.32, "barrier_definition": "The bulk's HSE06 conduction edge, lined up on the electrostatic potential at the slab's middle atoms, less the slab's r²SCAN+rVV10 Fermi level. The range is the span of those atoms' line-ups. That span is between single sites of a thin, relaxed slab, and isn't the mean's error. In 173 test designs the innermost atoms alone moved the mean by at most about 0.25 eV.", "bulk_HSE06_and_r2SCAN_edges_seconds_on_16_CPUs": 85, "crystals": ["Sr₂TiO₄ is indexed in I4/mmm, with a = 3.875 Å, c = 12.558 Å, as DFT relaxed it. It started from the Crystallography Open Database's entry 1517788, which PET-MAD relaxed first.", "TiAl is indexed in P4/mmm, with a = 2.806 Å, c = 4.057 Å, as DFT relaxed it. It started from the Materials Project's entry mp-1953, which PET-MAD relaxed first."], "structure_relaxed_by_PET_MAD": {"cell_angstrom": [[3.875, 3.875, 0.0], [-7.75, 11.625, 0.0], [0.0, 0.0, 31.381]], "elements": ["O", "O", "O", "O", "O", "Sr", "Sr", "Sr", "Sr", "Sr", "Ti", "Ti", "Ti", "Ti", "Ti", "O", "O", "O", "O", "O", "O", "O", "O", "O", "O", "Sr", "Sr", "Sr", "Sr", "Sr", "O", "O", "O", "O", "O", "O", "O", "O", "O", "O", "Sr", "Sr", "Sr", "Sr", "Sr", "Ti", "Ti", "Ti", "Ti", "Ti", "O", "O", "O", "O", "O", "O", "O", "O", "O", "O", "Sr", "Sr", "Sr", "Sr", "Sr", "O", "O", "O", "O", "O", "Ti", "Ti", "Ti", "Ti", "Ti", "Ti", "Al", "Al", "Al", "Al", "Al", "Al", "Ti", "Ti", "Ti", "Ti", "Ti", "Ti", "Al", "Al", "Al", "Al", "Al", "Al", "Ti", "Ti", "Ti", "Ti", "Ti", "Ti", "Al", "Al", "Al", "Al", "Al", "Al", "Ti", "Ti", "Ti", "Ti", "Ti", "Ti", "Al", "Al", "Al", "Al", "Al", "Al"], "positions_angstrom": [[-3.874, 7.753, 5.5], [-3.874, 11.628, 5.5], [0.001, 0.003, 5.5], [0.001, 3.878, 5.5], [0.001, 7.753, 5.5], [-1.941, 9.684, 5.659], [-5.816, 9.684, 5.659], [-5.816, 13.558, 5.659], [1.934, 5.809, 5.659], [-1.941, 5.809, 5.659], [-3.876, 7.748, 7.447], [-3.876, 11.623, 7.447], [-3.876, 15.498, 7.447], [-0.001, 3.873, 7.447], [-0.001, 7.748, 7.447], [-1.939, 7.747, 7.456], [-1.939, 11.622, 7.456], [-5.814, 11.622, 7.456], [1.936, 3.872, 7.456], [-1.939, 3.872, 7.456], [-3.879, 9.686, 7.457], [-3.879, 13.561, 7.457], [-0.004, 1.936, 7.457], [-0.004, 5.811, 7.457], [-0.004, 9.686, 7.457], [-1.938, 9.687, 9.307], [-5.812, 9.687, 9.307], [1.938, 1.938, 9.307], [1.938, 5.812, 9.307], [-1.938, 5.812, 9.307], [-3.875, 7.75, 9.466], [-3.875, 11.625, 9.466], [0.0, 0.0, 9.466], [0.0, 3.875, 9.466], [0.0, 7.75, 9.466], [-1.858, 9.655, 11.737], [-5.887, 9.725, 11.774], [1.88, 2.002, 11.843], [1.85, 5.863, 11.962], [-1.776, 5.675, 11.893], [-3.888, 7.77, 11.902], [-3.852, 11.607, 11.905], [-0.008, -0.031, 11.93], [0.027, 3.842, 11.979], [-0.021, 7.795, 11.938], [-1.925, 9.694, 13.753], [-5.814, 9.691, 13.701], [1.909, 1.891, 13.748], [1.931, 5.821, 13.84], [-1.908, 5.822, 13.742], [-3.883, 9.7, 13.674], [-3.911, 13.526, 13.818], [-0.027, 1.925, 13.87], [0.012, 5.835, 14.164], [0.076, 9.682, 13.772], [-1.9, 7.716, 13.742], [-1.923, 11.647, 13.692], [-5.852, 11.624, 13.739], [1.897, 3.867, 13.944], [-1.908, 3.882, 14.134], [-3.945, 7.85, 15.53], [-3.761, 11.552, 15.621], [3.869, 3.709, 15.569], [0.056, 3.851, 15.807], [-0.09, 7.924, 15.76], [-1.936, 9.726, 15.588], [-5.754, 9.722, 15.778], [-5.861, 13.296, 15.983], [2.277, 5.589, 16.256], [-2.199, 6.252, 16.255], [-1.228, 11.255, 18.944], [1.5, 10.452, 18.056], [-3.854, 11.909, 18.988], [-5.176, 17.092, 18.07], [-2.145, 16.813, 17.819], [-7.666, 17.711, 19.05], [-0.549, 8.644, 18.901], [-5.719, 19.601, 18.952], [0.682, 13.152, 18.696], [-4.082, 14.626, 18.851], [-1.842, 13.69, 17.685], [-3.094, 19.0, 18.933], [1.799, 12.027, 21.118], [-7.24, 19.115, 21.325], [-0.77, 12.703, 21.232], [-1.937, 17.849, 21.125], [-3.314, 13.323, 21.271], [-4.602, 18.512, 21.198], [-0.114, 10.099, 21.177], [-5.299, 21.077, 21.206], [-2.69, 10.742, 21.204], [-3.934, 15.967, 21.147], [-1.41, 15.282, 21.211], [-6.516, 16.554, 21.202], [-1.576, 9.675, 23.573], [-6.742, 20.654, 23.573], [-0.284, 14.196, 23.573], [-5.45, 15.487, 23.573], [-2.867, 14.841, 23.573], [-4.159, 20.008, 23.573], [0.362, 11.612, 23.573], [-4.805, 22.591, 23.573], [-2.221, 12.258, 23.573], [-3.513, 17.424, 23.573], [-0.93, 16.779, 23.573], [-6.096, 18.07, 23.573], [-1.158, 11.138, 25.881], [1.426, 10.492, 25.881], [-3.741, 11.784, 25.881], [-5.032, 16.95, 25.881], [-2.449, 16.304, 25.881], [-7.616, 17.596, 25.881], [-0.512, 8.554, 25.881], [-5.678, 19.533, 25.881], [0.78, 13.075, 25.881], [-4.387, 14.367, 25.881], [-1.803, 13.721, 25.881], [-3.095, 18.888, 25.881]]}, "structure_relaxed_by_DFT": {"cell_angstrom": [[3.875, 3.875, 0.0], [-7.75, 11.625, 0.0], [0.0, 0.0, 31.381]], "elements": ["O", "O", "O", "O", "O", "Sr", "Sr", "Sr", "Sr", "Sr", "Ti", "Ti", "Ti", "Ti", "Ti", "O", "O", "O", "O", "O", "O", "O", "O", "O", "O", "Sr", "Sr", "Sr", "Sr", "Sr", "O", "O", "O", "O", "O", "O", "O", "O", "O", "O", "Sr", "Sr", "Sr", "Sr", "Sr", "Ti", "Ti", "Ti", "Ti", "Ti", "O", "O", "O", "O", "O", "O", "O", "O", "O", "O", "Sr", "Sr", "Sr", "Sr", "Sr", "O", "O", "O", "O", "O", "Ti", "Ti", "Ti", "Ti", "Ti", "Ti", "Al", "Al", "Al", "Al", "Al", "Al", "Ti", "Ti", "Ti", "Ti", "Ti", "Ti", "Al", "Al", "Al", "Al", "Al", "Al", "Ti", "Ti", "Ti", "Ti", "Ti", "Ti", "Al", "Al", "Al", "Al", "Al", "Al", "Ti", "Ti", "Ti", "Ti", "Ti", "Ti", "Al", "Al", "Al", "Al", "Al", "Al"], "positions_angstrom": [[-3.874, 7.753, 5.5], [-3.874, 11.628, 5.5], [0.001, 0.003, 5.5], [0.001, 3.878, 5.5], [0.001, 7.753, 5.5], [-1.941, 9.684, 5.659], [-5.816, 9.684, 5.659], [-5.816, 13.558, 5.659], [1.934, 5.809, 5.659], [-1.941, 5.809, 5.659], [-3.876, 7.748, 7.447], [-3.876, 11.623, 7.447], [-3.876, 15.498, 7.447], [-0.001, 3.873, 7.447], [-0.001, 7.748, 7.447], [-1.939, 7.747, 7.456], [-1.939, 11.622, 7.456], [-5.814, 11.622, 7.456], [1.936, 3.872, 7.456], [-1.939, 3.872, 7.456], [-3.879, 9.686, 7.457], [-3.879, 13.561, 7.457], [-0.004, 1.936, 7.457], [-0.004, 5.811, 7.457], [-0.004, 9.686, 7.457], [-1.938, 9.687, 9.307], [-5.812, 9.687, 9.307], [1.938, 1.938, 9.307], [1.938, 5.812, 9.307], [-1.938, 5.812, 9.307], [-3.875, 7.75, 9.466], [-3.875, 11.625, 9.466], [0.0, 0.0, 9.466], [0.0, 3.875, 9.466], [0.0, 7.75, 9.466], [-1.888, 9.656, 11.71], [-5.912, 9.713, 11.752], [1.872, 1.983, 11.808], [1.851, 5.848, 11.923], [-1.815, 5.672, 11.849], [-3.899, 7.749, 11.906], [-3.862, 11.589, 11.911], [-0.033, -0.038, 11.931], [0.003, 3.85, 11.98], [-0.026, 7.777, 11.941], [-1.948, 9.674, 13.736], [-5.832, 9.669, 13.669], [1.888, 1.874, 13.702], [1.916, 5.81, 13.81], [-1.933, 5.817, 13.707], [-3.912, 9.684, 13.663], [-3.931, 13.498, 13.799], [-0.041, 1.907, 13.834], [-0.01, 5.826, 14.077], [0.045, 9.669, 13.751], [-1.938, 7.708, 13.697], [-1.945, 11.628, 13.677], [-5.878, 11.603, 13.722], [1.883, 3.847, 13.9], [-1.93, 3.875, 14.076], [-3.976, 7.818, 15.514], [-3.784, 11.534, 15.618], [3.836, 3.685, 15.522], [0.031, 3.853, 15.744], [-0.098, 7.904, 15.718], [-1.967, 9.692, 15.562], [-5.792, 9.691, 15.778], [-5.901, 13.3, 15.932], [2.184, 5.612, 16.14], [-2.154, 6.237, 16.177], [-1.246, 11.234, 18.94], [1.517, 10.437, 17.981], [-3.946, 11.842, 18.97], [-5.178, 17.095, 17.946], [-2.245, 16.808, 17.747], [-7.642, 17.698, 19.031], [-0.545, 8.629, 18.858], [-5.722, 19.595, 18.943], [0.688, 13.124, 18.683], [-4.147, 14.583, 18.808], [-1.878, 13.652, 17.656], [-3.105, 18.991, 18.902], [1.812, 12.034, 21.114], [-7.228, 19.122, 21.323], [-0.739, 12.708, 21.228], [-1.924, 17.851, 21.121], [-3.291, 13.332, 21.252], [-4.579, 18.525, 21.199], [-0.099, 10.102, 21.132], [-5.277, 21.083, 21.183], [-2.676, 10.751, 21.177], [-3.916, 15.964, 21.088], [-1.384, 15.294, 21.253], [-6.494, 16.566, 21.173], [-1.55, 9.704, 23.551], [-6.717, 20.683, 23.551], [-0.259, 14.224, 23.551], [-5.425, 15.516, 23.551], [-2.842, 14.87, 23.551], [-4.134, 20.037, 23.551], [0.387, 11.641, 23.551], [-4.779, 22.62, 23.551], [-2.196, 12.287, 23.551], [-3.488, 17.453, 23.551], [-0.904, 16.808, 23.551], [-6.071, 18.099, 23.551], [-1.132, 11.166, 25.859], [1.451, 10.521, 25.859], [-3.716, 11.812, 25.859], [-5.007, 16.979, 25.859], [-2.424, 16.333, 25.859], [-7.59, 17.625, 25.859], [-0.486, 8.583, 25.859], [-5.653, 19.562, 25.859], [0.805, 13.104, 25.859], [-4.361, 14.396, 25.859], [-1.778, 13.75, 25.859], [-3.07, 18.916, 25.859]]}, "notes_on_the_results": {"known_limit": "The work to part is the strained film's, while the metal's surface energy is the unstrained one. The contact angle, the cap on the work of adhesion and any interface energy therefore mix the two, and may be biased where the strain changes the film's area by over 5%, as it does in this cell. The size of that bias wasn't calculated. The size of a negative barrier is unsure. Such a value says only that this method finds no barrier, with r²SCAN+rVV10's Fermi level above even HSE06's bulk conduction edge. Electrons can then enter the ceramic and bend its bands over 1 to 3 nm, so the value depends on the depth at which it's read, which here is the middle of a thin slab. On TiO₂ and titanates, and less so on NaTaO₃ and WO₃, a negative value may come more from the line-up than from bending, as it depends on which atoms place the edge. Which atoms place the edge correctly wasn't established.", "warnings": ["The first layer has been pulled out of shape. For 1 of its 6 Al, the nearest atom of the film's other layers is 3.87 Å away, against 2.76 Å as it was laid. Parting the film just behind that layer wasn't calculated.", "The ceramic's top, from which the height is taken, is at its highest O, and 0.45 Å above the bare face's. Of the atoms in its outer 1 Å, 3 of 5 O have risen by 0.21 to 0.45 Å, 2 of 5 Sr have risen by 0.16 to 0.19 Å and 1 of 5 O has sunk by 0.16 Å. The rest have kept their heights within 0.1 Å.", "In every placing that PET-MAD tried, some atom left its layer, so this interface is not abrupt."]}, "run_times": ["search of a film's placings with PET-MAD (118 atoms): 123 s on 16 vCPUs (AMD EPYC).", "r²SCAN+rVV10 relaxation of a slab, 5 runs (48 to 118 atoms): 50 to 1,477 s each on 16 vCPUs (AMD EPYC).", "r²SCAN+rVV10 levels of a slab (118 atoms): 77 s on 16 vCPUs (Intel Xeon)."]}